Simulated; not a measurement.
{"formula": "Ag5MgS4", "space_group": "Immm", "property": "optical response and colour of a metal", "method": {"name": "r²SCAN", "program": "dft", "known_error": "In our tests on 21 metals, its reflectance near 633 nm missed the measured one by 4 percentage points in the median, but by 19 to 28 in copper, TiN and AuAl₂, and in an earlier test by 38 in VN."}, "notes": ["The spectrum is that of independent particles, without local fields or spin–orbit coupling. The free electrons' damping isn't calculated, but taken as 0.1 eV. The transitions between bands are smeared by 0.1 eV, and their lifetimes, which would smooth peaks and dips, are left out.", "A reflectance is a flat surface's at normal incidence, and the colour is that of its mirror reflection in daylight. They and ε are means over polarisations. The film is free-standing and has that mean ε, and the sunlight is AM1.5G. The sphere is far smaller than the wavelength, and a value for a range is a mean over photon energy.", "r²SCAN puts the filled d bands of Ag too high, so any transitions from them begin too low, in a true metal by some tenths of an eV.", "The lowest plasmon is taken as the first energy at which ε₁ rises through zero with an ε₂ under 2, or under 5 if that zero is sharp. The strongest peak of energy loss can lie far higher."], "values": {"unscreened_plasma_energy_of_free_electrons_eV": 2.65, "least_unscreened_plasma_energy_over_polarisations_eV": 2.12, "polarisation_of_plasmon_and_onset": "along b", "lowest_plasmon_eV": 1.47, "interband_onset_eV": null, "width_of_clear_window_above_plasmon_eV": 0.06, "reflectance_percent": {"450 nm": 25, "550 nm": 20, "633 nm": 18, "650 nm": 17}, "permittivity_at_633_nm": {"ε1": 5.8, "ε2": 1.7}, "interband_ε2": {"0.5 eV": 6.3, "0.75 eV": 6.4, "1 eV": 6.7, "1.25 eV": 1.8, "1.5 eV": 0.8, "2 eV": 1.7, "3 eV": 3.9, "5 eV": 8.0}, "colour_CIELAB": {"L*": 52, "a*": -2, "b*": -8, "C*": 8}, "sunlight_absorbed_by_an_opaque_piece_percent": 73, "daylight_through_a_10_nm_film_percent": 76, "width_of_hyperbolic_range_eV": 0.23, "absorption_of_a_small_sphere_in_water_um2_per_um3": {"400 to 700 nm": 5.6, "700 to 1350 nm": 11}, "mean_interband_ε2_from_800_to_2500_nm": 4.5}, "structure": {"cell": {"a": 3.823, "b": 7.132, "c": 14.185}, "sites": [["Ag", "2a", 0, 0, 0], ["Ag", "8l", 0, 0.2938, 0.3266], ["Mg", "2d", 0.5, 0, 0.5], ["S", "4h", 0, 0.2431, 0.5], ["S", "4j", 0.5, 0, 0.3134]], "relaxed_in": "r²SCAN", "starting_structure": "a calculated one from the Alexandria database"}, "ground_state": {"method": "r²SCAN", "program": "dft", "energy_above_hull_meV_per_atom": 78, "magnetic_order": "none"}, "notes_on_the_results": {"notes": ["The free electrons' plasma energy is 2.65 eV (2.1 along a, 3.3 along b and 2.4 along c). The plasmon is given for light polarised along b, where the crystal conducts best. With the transitions between bands, the lowest plasmon lies at 1.47 eV, where that polarisation's ε₁ rises through zero and ε₂, with the free electrons' part, is 1.1. By axis, the lowest plasmons are: none under 8 eV (a zero at 0.82 eV is too damped) along a, 1.47 eV along b and 1.25 eV (a zero at 0.74 eV is too damped) along c.", "Up to 8 eV, the mean ε₂ of the transitions between bands has a local peak of 8.2 at 5.2 eV. For light polarised along b, the ε₂ of the transitions between bands is already over 1 at 0.3 eV, the lowest energy that is looked at, so no onset is given. But it falls under 1 higher up. Counting only energies below 5 eV, it stays there longest from 1.32 eV, and that stretch ends at 1.53 eV. It stays under 1 from the plasmon up to 1.53 eV, which is a clear window of 0.06 eV, less than the transitions are smeared by.", "At 633 nm, by axis, ε is 6.1 + 1.4i along a, 3.7 + 1.6i along b and 7.5 + 2.0i along c. Depending on the polarisation, it reflects 19% along a, 12% along b and 23% along c, a contrast of 10 points by the unrounded values.", "Between 0.5 and 5 eV, a small sphere of it in water absorbs with its most prominent peak at 1.33 eV, where its cross-section for each volume is 39 μm² per μm³ and ε is −3.5 + 1.3i for the polarisation that absorbs most. The sphere's plasmon needs ε₁ near −3.5 and a small ε₂.", "From 1.18 eV to 1.41 eV the crystal is hyperbolic: ε₁ is negative for one polarisation and positive for another, and in both larger in size than ε₂. The loss matters least at 1.32 eV, where ε is 3.3 + 1.2i along a, −3.8 + 1.4i along b and 1.5 + 1.2i along c. Its lower end is set by the positive ε₁, and just beyond it ε is 2.1 + 2.2i along a. Its upper end is set by the negative ε₁, and just beyond it ε is −0.94 + 1.0i along b."]}, "run_times": {"this_property": ["r²SCAN single point with independent-particle optics (10 atoms, 288 k-points, 144-point k-mesh for the optics, 122 bands, k·p interpolation between the k-points): 57 s on 4 vCPUs (Intel Xeon)."]}}